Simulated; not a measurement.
{"formula": "NdMnO3", "space_group": "Pnma", "property": "electric field gradients and quadrupole couplings", "method": {"name": "r²SCAN+U (U = 1.7 eV on Mn)", "program": "our DFT code", "known_error": "In our tests on 74 crystals, none a known magnet or with a U, 83 quadrupole couplings lay typically 10% from the measured ones, but small ones can be far off, and in four salts with nearly degenerate d orbitals Fe's Mössbauer splittings were mostly 1.6 to 3 times too large."}, "notes": ["The gradients are for atoms at rest. Vzz is the tensor's principal value of largest size. A coupling is the size of eQVzz/h, for the isotope's tabulated quadrupole moment Q (Stone, IAEA, INDC(NDS)-0833, 2021). A site's number counts its element's sites in the structure's order.", "The gradients are those of the magnetic state, whose order, uneven filling of the orbitals or slight distortion can give a site a gradient or an asymmetry that the structure's symmetry forbids. Where it makes a site's atoms differ, the largest is given. An NQR line leaves out the hyperfine field of that order, which would split it.", "Any hyperfine field from the 4f moments of Nd is left out.", "The remaining notes are on the crystal's structure and ground state.", "Nd is calculated as trivalent, with its 4f electrons held in the core, so their moment and levels are left out. Its PAW file is pslibrary's, regenerated with an added f projector that was set by agreement with VASP.", "In our tests on oxides, the gap in r²SCAN with a U missed measured ones by 0.5 eV on average, and was about as often too wide as too narrow.", "r²SCAN+U can choose the wrong magnetic order, or give one to a crystal that really has none."], "caution": "The crystal's structure or ground state is in some doubt; see the notes after the results.", "values": {"sites": {"Nd": {"Vzz_1e21_V_per_m2": null}, "Mn": {"Vzz_1e21_V_per_m2": -0.73, "asymmetry": 0.13, "Vzz_axis": "at 61° to its shortest bond (to O)", "isotope": "55Mn", "quadrupole_coupling_size_MHz": 5.81, "highest_NQR_line_MHz": 1.74}, "O1": {"Vzz_1e21_V_per_m2": 5.93, "asymmetry": 0.24, "isotope": "17O", "quadrupole_coupling_size_MHz": 3.67, "highest_NQR_line_MHz": 1.09}, "O2": {"Vzz_1e21_V_per_m2": 5.52, "asymmetry": 0.4, "isotope": "17O", "quadrupole_coupling_size_MHz": 3.42, "highest_NQR_line_MHz": 0.995}}}, "structure": {"cell": {"a": 5.852, "b": 7.594, "c": 5.436}, "sites": [["Nd", "4c", 0.071, 0.25, 0.4854], ["Mn", "4a", 0, 0, 0], ["O", "4c", 0.4769, 0.25, 0.5907], ["O", "8d", 0.1838, 0.5456, 0.7145]], "relaxed_in": "r²SCAN+U (U = 1.7 eV on Mn)", "starting_structure": "a measured one from the Crystallography Open Database"}, "ground_state": {"method": "r²SCAN+U", "program": "our DFT code", "energy_above_hull_meV_per_atom": 0, "magnetic_order_without_4f_moments": "ferromagnetic"}, "notes_on_the_results": {"notes": ["In 10²¹ V/m², Vzz comes out as −9.59 (asymmetry 0.66) at Nd. That isn't given as a value, since the 4f electrons are frozen as a round shell, which leaves out their own gradient.", "Among the atoms of Mn, Vzz lies along 4 different directions.", "By Löwdin's projections, Mn's d orbitals hold 5.06 electrons, and dxy + dx²−y² − (dxz + dyz)/2 − dz² is −0.13, with z along the axis of Vzz. These counts move charge from anions to cations, so they compare only between sites with like neighbours, and to about 0.03 electron. A positive imbalance makes Vzz more positive, but uneven p orbitals, which aren't counted, often outweigh it.", "The remaining notes are on the crystal's structure and ground state.", "The gap depends on the magnetic order: on the k-points of the final runs in r²SCAN+U, an order with opposed spins at +5.6 meV per Mn has a gap about 1.1 eV wider than the given order's.", "The electrons with a U may settle in several states, and this is the lowest that a search found in this cell."]}, "run_times": {"this_property": ["Our DFT code, r²SCAN+U single point with electric field gradients (20 atoms, 160 k-points, spin-polarised): 31 s on 16 vCPUs (AMD EPYC).", "Our DFT code, r²SCAN+U single point (20 atoms, 160 k-points, spin-polarised): 25 s on 16 vCPUs (AMD EPYC).", "Together these used 15 vCPU-minutes."]}}